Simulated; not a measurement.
{"material": "amorphous SiO₂/largely crystalline HfO₂ with an oxide layer of 50% Tb and 50% Ti", "family": "dipole layers between amorphous silica and largely crystalline hafnia", "design": {"dopant": "Tb", "codopant": "Ti", "share": 50}, "added_cations_1e14_per_cm2": {"Tb": 3.63, "Ti": 3.63}, "method": "Learned potentials made this structure. NEP89 quenched the two films, and PET-MAD relaxed them, and then, with every mass set to 25 u, melted the middle of the stack at 5000 K, held it at 3200 K for 4.5 ps, cooled it to 1400 K in 9 ps and then to 100 K, and relaxed it. r²SCAN in our DFT code at 500 eV (PAW, Γ point, dipole correction) then relaxed it for up to 12 steps, towards 0.12 eV/Å. Atoms tagged 0 stayed where the potentials put them, and those tagged 2 moved as one body. The undoped stacks' and crystalline oxides' values were calculated beforehand in our DFT code, with the same PAW files. A threshold shift is the vacuum step of a blank, which is the same stack with a layer of HfO₂, less this stack's. The learned potential is poor for open 4f shells, so it melted Y in place of Tb, and only the DFT relaxation tells the two apart. There Tb is trivalent, with its 4f electrons held in the core, so their levels are left out of the gap.", "check_against_measurements": "This method missed its check: for six elements, differences between mean shifts were 0.32 V off, where 0.25 was allowed and predicting no change gives 0.44. That supports a large change's direction, and not its size. The other quantities are unchecked. No measured shift was compared for Tb. Measured with Ti alone, in other stacks: about +0.25 V for 1 nm of its oxide (Maeng et al., Applied Physics Letters 96, 082905, 2010).", "limits": "There is no silicon channel, gate metal or fixed charge, and the layer was put at the interface by hand. The potentials have no explicit long-range electrostatics. PET-MAD's energies favour large dipoles more than r²SCAN's do, so it probably exaggerates differences between layers. The slab's free faces can set its gap. The melt's height is fixed by an assumed volume for each oxide, which the added thickness mostly repeats.", "note": "This is one small glass. Its step scatters from glass to glass by 0.6 to 1.2 V, depending on the layer, so only the mean of many is a prediction. A state's shares are as our DFT code divides it among the atoms, and another division would give other shares.", "caution": "Some of these results are doubtful; see the notes after them.", "zero_of_the_shifts": "The blank only adds HfO₂ to HfO₂, which should shift nothing, yet its vacuum step lies 0.26 ± 0.05 V from that of the stack with no layer, for an unknown cause. So the zero of these shifts is unsure by about that much, and those from the blank were mostly more negative than the measured ones. This layer's mean shift is negative from the blank and positive from the stack with no layer, so the calculation doesn't show which way it moves a threshold.", "threshold_shift_of_all_cells_V": {"mean": -0.234, "standard_error": 0.068, "cells": 128, "mean_from_the_stack_with_no_layer": 0.031}, "r2SCAN": {"vacuum_step_hafnia_less_silica_eV": -1.152, "slab_gap_eV": 3.502, "highest_filled_state_shares": {"Si": 0.07, "O": 0.93, "Hf": 0.0, "Ti": 0.0, "Tb": 0.0}, "lowest_empty_state_shares": {"Si": 0.0, "O": 0.23, "Hf": 0.02, "Ti": 0.73, "Tb": 0.02}, "threshold_shift_V": 0.3, "largest_force_left_eV_per_angstrom": 0.116, "dopants": {"Tb": {"effective_coordination_number": 5.28, "oxygen_bond_angstrom": 2.29, "share_of_its_oxygens_on_Si": 0.25, "share_of_its_oxygens_on_Hf": 0.85}, "Ti": {"effective_coordination_number": 4.29, "oxygen_bond_angstrom": 1.868, "share_of_its_oxygens_on_Si": 0.35, "share_of_its_oxygens_on_Hf": 0.59}}, "Si_O_Si_bridges": 40, "oxygens_on_one_Si": 15, "O_O_bonds": 0}, "structure_from_the_learned_potentials": {"cell_angstrom": [10.5, 10.5, 29.0], "elements": "Si O Si O O O O O O Si O O O O Si Si O Si O Si O O O O Si O Si Si O O Si O O Si Si Si O O O Si O Si O O O Si Si Si Si O O O O O O O O O O O Si Si O O Si O O Si O O O O O O O Hf Hf O O Hf O O O Hf O O Hf O Hf O O Hf O Hf O O Hf Hf O O Hf O O Hf O O O O Hf Hf Hf O O O O O Hf O Hf O O O O O O O O Hf Hf O O O Hf Hf Hf O O O O O O Hf Hf O O O Ti O O O O O O Ti Ti Tb Tb Tb O O O O O O Tb Ti", "tags": "0001010000110101000111100111100111110110010100100001100100011101111000111121211111212121212121111122121121212222111221222221121112212212122212221111111111111111111111", "positions_angstrom": [[9.522, 5.212, 6.366], [1.116, 10.161, 7.576], [8.882, 2.516, 6.359], [2.337, 9.29, 11.603], [2.77, 6.05, 5.533], [8.614, 3.733, 12.901], [8.828, 3.955, 5.582], [6.67, 3.954, 8.932], [2.35, 8.626, 5.651], [1.227, 9.735, 5.987], [2.533, 9.627, 14.178], [9.944, 5.88, 12.085], [7.623, 1.512, 6.092], [4.303, 8.394, 9.919], [9.323, 7.994, 6.306], [3.409, 4.464, 9.097], [2.025, 3.406, 5.271], [4.542, 7.228, 8.817], [2.175, 1.933, 7.322], [3.447, 9.649, 10.491], [6.887, 9.771, 10.2], [0.849, 1.816, 9.529], [2.43, 2.267, 11.71], [5.944, 7.46, 7.998], [6.15, 8.318, 6.618], [4.576, 10.443, 11.424], [9.986, 6.927, 13.313], [0.129, 8.326, 9.132], [2.838, 0.151, 9.355], [8.635, 5.38, 7.734], [1.447, 2.0, 5.864], [9.616, 9.296, 9.88], [6.142, 1.882, 10.79], [6.649, 7.796, 17.419], [9.471, 4.376, 11.7], [1.442, 2.896, 10.617], [1.71, 0.561, 5.144], [4.278, 3.147, 9.436], [5.479, 8.347, 14.177], [3.375, 7.465, 6.102], [9.518, 6.581, 5.523], [6.162, 0.282, 11.224], [7.717, 8.217, 6.198], [4.312, 5.765, 9.464], [3.365, 7.484, 7.727], [2.111, 4.739, 6.247], [2.283, 8.502, 13.001], [8.258, 4.146, 8.709], [6.875, 0.624, 7.258], [3.033, 4.495, 7.543], [9.944, 7.774, 7.812], [6.755, 0.027, 12.742], [0.265, 3.364, 11.65], [5.924, 9.937, 6.71], [8.842, 2.826, 7.957], [8.66, 0.983, 10.893], [4.935, 7.755, 5.646], [0.576, 4.932, 6.746], [10.242, 9.147, 5.617], [0.813, 7.877, 13.29], [8.377, 10.364, 9.774], [5.796, 2.644, 9.388], [5.98, 1.523, 8.25], [1.407, 7.744, 9.697], [4.604, 6.942, 14.049], [8.885, 4.392, 10.186], [9.045, 2.15, 15.527], [1.67, 0.915, 8.474], [10.326, 1.927, 5.987], [8.086, 10.448, 8.103], [2.029, 4.235, 9.914], [3.224, 2.116, 14.296], [9.107, 9.327, 17.97], [0.877, 3.706, 14.444], [1.412, 4.658, 23.852], [3.322, 2.514, 16.332], [8.418, 6.103, 22.322], [10.144, 4.506, 17.274], [7.647, 7.786, 16.111], [2.737, 7.636, 19.692], [9.686, 9.836, 15.317], [0.983, 8.822, 19.481], [6.66, 2.268, 21.846], [9.476, 8.18, 19.545], [1.406, 2.215, 23.789], [3.401, 7.328, 13.028], [3.161, 3.51, 23.428], [5.69, 9.055, 17.358], [6.662, 3.517, 23.432], [1.396, 0.957, 20.16], [4.915, 9.909, 23.848], [1.644, 10.458, 18.267], [10.159, 7.51, 21.831], [6.514, 5.874, 19.59], [8.452, 0.965, 20.258], [5.185, 1.185, 20.004], [8.604, 0.59, 16.736], [4.956, 0.231, 18.16], [6.665, 10.237, 22.035], [8.418, 9.915, 23.846], [10.168, 1.985, 19.737], [3.165, 4.981, 22.036], [4.765, 6.424, 20.23], [7.37, 8.84, 14.368], [10.162, 10.236, 22.025], [8.572, 6.079, 20.215], [3.16, 2.26, 21.84], [6.284, 2.468, 13.887], [4.916, 0.852, 22.326], [10.165, 8.764, 23.414], [1.413, 0.849, 22.314], [10.154, 2.264, 21.835], [3.425, 9.483, 18.859], [4.692, 1.049, 16.293], [10.1, 6.877, 18.283], [8.414, 2.222, 23.798], [4.916, 6.1, 22.325], [1.704, 1.154, 16.238], [3.167, 8.763, 23.418], [6.676, 7.516, 21.84], [3.169, 7.509, 21.836], [3.167, 10.233, 22.028], [4.909, 4.661, 23.856], [1.293, 9.18, 16.66], [7.631, 4.588, 15.451], [1.415, 7.467, 23.784], [8.75, 3.486, 19.465], [10.211, 5.033, 19.198], [9.614, 4.136, 15.447], [8.425, 7.472, 23.797], [6.664, 4.988, 22.043], [5.87, 6.301, 17.586], [8.413, 0.856, 22.32], [1.414, 6.095, 22.318], [6.946, 2.288, 19.68], [4.908, 2.218, 23.802], [10.286, 1.083, 17.975], [4.92, 7.468, 23.795], [8.414, 4.666, 23.853], [10.164, 4.982, 22.032], [3.193, 1.506, 18.225], [6.67, 8.765, 23.424], [10.161, 3.512, 23.424], [1.416, 9.909, 23.839], [8.71, 7.928, 13.262], [6.962, 1.177, 17.962], [4.101, 5.633, 17.0], [1.37, 6.176, 20.198], [0.461, 1.036, 13.652], [3.096, 6.713, 18.015], [5.891, 3.98, 19.346], [7.371, 7.699, 18.872], [9.983, 6.208, 14.786], [1.074, 10.382, 15.135], [6.161, 4.161, 14.577], [8.436, 1.579, 13.216], [3.135, 3.107, 19.711], [10.044, 7.874, 16.385], [7.2, 0.099, 15.24], [5.548, 5.698, 13.637], [4.797, 4.002, 15.831], [1.003, 3.556, 19.643], [3.155, 4.093, 17.672], [3.906, 6.577, 15.479], [4.992, 0.693, 14.148], [1.613, 2.43, 13.408]]}, "structure_after_r2SCAN": {"cell_angstrom": [10.5, 10.5, 29.0], "elements": "Si O Si O O O O O O Si O O O O Si Si O Si O Si O O O O Si O Si Si O O Si O O Si Si Si O O O Si O Si O O O Si Si Si Si O O O O O O O O O O O Si Si O O Si O O Si O O O O O O O Hf Hf O O Hf O O O Hf O O Hf O Hf O O Hf O Hf O O Hf Hf O O Hf O O Hf O O O O Hf Hf Hf O O O O O Hf O Hf O O O O O O O O Hf Hf O O O Hf Hf Hf O O O O O O Hf Hf O O O Ti O O O O O O Ti Ti Tb Tb Tb O O O O O O Tb Ti", "tags": "0001010000110101000111100111100111110110010100100001100100011101111000111121211111212121212121111122121121212222111221222221121112212212122212221111111111111111111111", "positions_angstrom": [[9.522, 5.212, 6.366], [1.116, 10.161, 7.576], [8.882, 2.516, 6.359], [2.152, 9.368, 11.396], [2.77, 6.05, 5.533], [8.676, 3.786, 12.905], [8.828, 3.955, 5.582], [6.67, 3.954, 8.932], [2.35, 8.626, 5.651], [1.227, 9.735, 5.987], [2.204, 9.714, 13.976], [9.819, 5.975, 11.911], [7.623, 1.512, 6.092], [4.247, 8.401, 9.908], [9.323, 7.994, 6.306], [3.41, 4.477, 9.09], [2.025, 3.406, 5.271], [4.542, 7.228, 8.817], [2.175, 1.933, 7.322], [3.404, 9.683, 10.438], [6.781, 9.773, 10.142], [0.806, 1.82, 9.495], [2.352, 2.198, 11.636], [5.944, 7.46, 7.998], [6.15, 8.318, 6.618], [4.491, 10.466, 11.405], [9.726, 7.012, 13.138], [-0.069, 8.075, 9.287], [2.897, 0.201, 9.283], [8.635, 5.38, 7.734], [1.447, 2.0, 5.864], [9.434, 9.118, 9.957], [6.109, 1.893, 10.774], [6.137, 7.966, 17.189], [9.469, 4.426, 11.661], [1.433, 2.905, 10.554], [1.71, 0.561, 5.144], [4.27, 3.154, 9.417], [5.198, 8.363, 13.87], [3.375, 7.465, 6.102], [9.518, 6.581, 5.523], [6.073, 0.294, 11.159], [7.717, 8.217, 6.198], [4.319, 5.77, 9.47], [3.365, 7.484, 7.727], [2.111, 4.739, 6.247], [1.977, 8.59, 12.8], [8.258, 4.146, 8.709], [6.875, 0.624, 7.258], [3.033, 4.495, 7.543], [9.944, 7.774, 7.812], [6.658, 0.04, 12.665], [0.307, 3.47, 11.627], [5.924, 9.937, 6.71], [8.842, 2.826, 7.957], [8.613, 0.945, 10.832], [4.935, 7.755, 5.646], [0.576, 4.932, 6.746], [10.242, 9.147, 5.617], [0.452, 8.094, 13.101], [8.312, 10.3, 9.759], [5.784, 2.656, 9.368], [5.98, 1.523, 8.25], [1.099, 7.349, 9.923], [4.272, 7.002, 13.81], [8.874, 4.33, 10.176], [8.669, 2.221, 15.338], [1.67, 0.915, 8.474], [10.326, 1.927, 5.987], [8.086, 10.448, 8.103], [2.023, 4.248, 9.885], [2.957, 2.193, 14.074], [8.6, 9.501, 17.714], [0.764, 3.632, 14.577], [0.862, 4.878, 23.605], [2.761, 2.688, 16.06], [7.867, 6.323, 22.075], [9.668, 4.67, 17.052], [7.168, 7.896, 15.917], [2.243, 7.789, 19.429], [9.121, 9.922, 14.973], [0.446, 9.009, 19.234], [6.11, 2.488, 21.599], [8.96, 8.364, 19.318], [0.855, 2.435, 23.542], [3.032, 7.366, 12.818], [2.61, 3.73, 23.181], [5.158, 9.209, 17.131], [6.112, 3.737, 23.185], [0.889, 1.171, 19.91], [4.365, 10.129, 23.601], [1.097, 10.604, 18.016], [9.609, 7.73, 21.584], [5.982, 6.094, 19.377], [7.912, 1.169, 20.017], [4.607, 1.426, 19.738], [8.08, 0.69, 16.561], [4.42, 0.398, 17.913], [6.115, 10.457, 21.788], [7.868, 10.135, 23.599], [9.639, 2.171, 19.493], [2.615, 5.201, 21.789], [4.212, 6.652, 19.98], [7.06, 8.972, 14.144], [9.611, 10.456, 21.778], [8.034, 6.272, 19.984], [2.61, 2.48, 21.594], [6.005, 2.584, 13.702], [4.365, 1.072, 22.079], [9.615, 8.984, 23.167], [0.862, 1.069, 22.067], [9.604, 2.484, 21.588], [2.885, 9.64, 18.604], [4.202, 1.239, 16.105], [9.568, 7.048, 18.07], [7.863, 2.442, 23.551], [4.365, 6.32, 22.078], [1.252, 1.156, 15.926], [2.616, 8.983, 23.172], [6.125, 7.736, 21.593], [2.618, 7.729, 21.589], [2.617, 10.453, 21.781], [4.359, 4.881, 23.609], [0.725, 9.248, 16.417], [7.29, 4.7, 15.213], [0.864, 7.687, 23.537], [8.217, 3.67, 19.21], [9.675, 5.208, 18.974], [9.276, 4.188, 15.224], [7.874, 7.692, 23.55], [6.114, 5.208, 21.796], [5.383, 6.465, 17.372], [7.863, 1.076, 22.073], [0.864, 6.315, 22.071], [6.405, 2.5, 19.424], [4.358, 2.438, 23.555], [9.808, 1.248, 17.746], [4.37, 7.688, 23.548], [7.864, 4.886, 23.606], [9.614, 5.202, 21.785], [2.611, 1.648, 17.931], [6.12, 8.985, 23.177], [9.61, 3.732, 23.177], [0.866, 10.129, 23.592], [8.362, 7.87, 13.138], [6.454, 1.348, 17.746], [3.631, 5.758, 16.778], [0.833, 6.385, 19.953], [0.121, 1.114, 13.415], [2.605, 6.864, 17.754], [5.38, 4.203, 19.096], [6.853, 7.91, 18.65], [9.782, 6.225, 14.567], [0.65, 10.364, 14.876], [5.766, 4.24, 14.432], [8.314, 1.593, 13.128], [2.584, 3.207, 19.448], [9.512, 7.907, 16.128], [6.664, 0.162, 15.176], [5.138, 5.701, 13.4], [4.372, 4.107, 15.658], [0.463, 3.747, 19.415], [2.625, 4.246, 17.403], [3.564, 6.712, 15.252], [4.722, 0.811, 14.017], [1.345, 2.474, 13.271]]}, "notes_on_the_results": {"known_limit": "Where our DFT code holds a lanthanide's 4f shell in the core, it uses pslibrary's PAW files with an added f projector. That projector was set by agreement with VASP, so a repeat in VASP isn't wholly independent. "}, "run_times": ["melt and quench of 2 cells with the learned potential PET-MAD, 64 runs (166 atoms): 2,041 to 7,983 s each on 4 vCPUs (AMD EPYC, Intel Xeon).", "r²SCAN relaxation in our DFT code, 128 runs (166 atoms): 125 to 1,268 s each on 16 vCPUs (AMD EPYC, Intel Xeon).", "HSE06 single point in our DFT code, 4 runs (166 atoms): 578 to 921 s each on 16 vCPUs (AMD EPYC, Intel Xeon)."]}